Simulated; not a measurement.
{"formula": "Zr4Cu2In5", "space_group": "P2/m", "property": "electric field gradients and quadrupole couplings", "method": {"name": "r²SCAN", "program": "dft", "known_error": "In our tests on 74 crystals, 83 quadrupole couplings of various elements lay typically 10% from the measured ones, and within 25% four times in five, though small ones can be far off."}, "notes": ["The gradients are for atoms at rest. Vzz is the tensor's principal value of largest size. A coupling is the size of eQVzz/h, for the isotope's tabulated quadrupole moment Q (Stone, IAEA, INDC(NDS)-0833, 2021). A site's number counts its element's sites in the structure's order.", "Spin–orbit coupling is left out, which can move the gradients at and beside In. In our tests it moved some heavy elements' by next to nothing, and Bi's in Bi₂Se₃ by over half."], "caution": "Some of these results are doubtful; see the notes after them.", "values": {"sites": {"Zr1": {"Vzz_1e21_V_per_m2": -6.14, "asymmetry": 0.83, "isotope": "91Zr", "quadrupole_coupling_size_MHz": 26.1, "highest_NQR_line_MHz": 7.11}, "Zr2": {"Vzz_1e21_V_per_m2": -6.44, "asymmetry": 0.68, "isotope": "91Zr", "quadrupole_coupling_size_MHz": 27.4, "highest_NQR_line_MHz": 7.64}, "Cu": {"Vzz_1e21_V_per_m2": -2.32, "asymmetry": 0.63, "Vzz_axis": "towards a neighbouring Cu", "isotope": "63Cu", "quadrupole_coupling_size_MHz": 12.3, "highest_NQR_line_MHz": 6.56}, "In1": {"Vzz_1e21_V_per_m2": -15.8, "asymmetry": 0.41, "isotope": "115In", "quadrupole_coupling_size_MHz": 294, "highest_NQR_line_MHz": 48.4}, "In2": {"Vzz_1e21_V_per_m2": -8.11, "asymmetry": 0.16, "isotope": "115In", "quadrupole_coupling_size_MHz": 151, "highest_NQR_line_MHz": 25.2}, "In3": {"Vzz_1e21_V_per_m2": -8.08, "asymmetry": 0.16, "isotope": "115In", "quadrupole_coupling_size_MHz": 151, "highest_NQR_line_MHz": 25.1}}}, "structure": {"cell": {"a": 7.483, "b": 3.214, "c": 9.38, "beta": 94.53}, "sites": [["Zr", "2m", 0.2686, 0, 0.5573], ["Zr", "2m", 0.3252, 0, 0.1377], ["Cu", "2n", 0.4349, 0.5, 0.3699], ["In", "1b", 0, 0.5, 0], ["In", "2n", 0.0506, 0.5, 0.3201], ["In", "2n", 0.3271, 0.5, 0.8461]], "relaxed_in": "r²SCAN", "starting_structure": "a calculated one from the Alexandria database"}, "ground_state": {"method": "r²SCAN", "program": "dft", "energy_above_hull_meV_per_atom": 35, "magnetic_order": "none"}, "notes_on_the_results": {"notes": ["By Löwdin's projections, Cu's d orbitals hold 9.64 electrons, and dxy + dx²−y² − (dxz + dyz)/2 − dz² is +0.02, with z along the axis of Vzz. These counts move charge from anions to cations, so they compare only between sites with like neighbours, and to about 0.03 electron. A positive imbalance makes Vzz more positive, but uneven p orbitals, which aren't counted, often outweigh it.", "At Zr1, Zr2, In1, In2 and In3, a coarser mesh of k-points may change the gradient by up to a quarter, or by 0.04 × 10²¹ V/m² where it is small.", "Where the asymmetry is near 1, Vzz's sign and axis say little."]}, "run_times": {"this_property": ["r²SCAN single point with electric field gradients, 2 runs (11 atoms): 15 s (400 k-points) and 25 s (840 k-points) on 16 vCPUs (AMD EPYC).", "r²SCAN single point (11 atoms, 400 k-points): 24 s on 16 vCPUs (AMD EPYC).", "Together these used 17 vCPU-minutes."]}}